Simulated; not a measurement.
{"formula": "NbIrSe4", "space_group": "Cm", "property": "dielectric response", "method": {"name": "r²SCAN perturbation theory for the field, and r²SCAN+rVV10 finite displacements for the vibrations, at 0 K", "program": "dft"}, "notes": ["In our tests on crystals that have gaps under 1.5 eV and no Pb or Bi, the electronic permittivity was up to 40% off.", "The indices and the reflectance, at normal incidence, hold well below the gap and above the vibrations, and the polarisability is by Clausius and Mossotti's relation. A single permittivity is a mean over directions, and the single index and the reflectance follow from the mean electronic permittivity. The principal indices are listed lowest first, and the birefringence is their spread.", "Tensors have x along a and y in the plane of a and b, and a Born tensor is that of the atom at its site's listed position, with a row for each direction of the field. An element's sites are numbered in the structure's order.", "The listed frequencies are harmonic, at Γ and transverse, with each degenerate set given once. Stability away from Γ wasn't calculated.", "The static permittivity is for a cell that keeps its shape, so it leaves out any part from a piezoelectric strain.", "The values leave out spin–orbit coupling."], "caution": "Some of these results are doubtful; see the notes after them.", "structure": {"cell": {"a": 13.208, "b": 3.598, "c": 5.873, "beta": 109.68}, "sites": [["Ir", "2a", 0, 0, 0], ["Nb", "2a", 0.49, 0, 0.5967], ["Se", "2a", 0.1034, 0, 0.4494], ["Se", "2a", 0.3927, 0, 0.1084], ["Se", "2a", 0.6344, 0, 0.9905], ["Se", "2a", 0.8526, 0, 0.5953]], "relaxed_in": "r²SCAN+rVV10", "starting_structure": "a calculated one from the Alexandria database"}, "values": {"static_permittivity": 20.9, "electronic_permittivity": 15.5, "ionic_permittivity": 5.44, "refractive_index": 3.93, "principal_refractive_indices": [3.073, 3.87, 4.691], "birefringence": 1.619, "reflectance_below_the_gap": 0.354, "electronic_polarisability_Å3_per_formula_unit": 26.0, "static_permittivity_tensor": [[10.7, 0, -2.4], [0, 36.7, 0], [-2.4, 0, 15.4]], "electronic_permittivity_tensor": [[10.3, 0, -2.0], [0, 22.0, 0], [-2.0, 0, 14.1]], "born_charges_e": [{"site": "Ir", "mean": -1.59, "tensor": [[-1.04, 0, 0.02], [0, -1.02, 0], [-0.55, 0, -2.71]]}, {"site": "Nb", "mean": 4.23, "tensor": [[1.41, 0, -1.18], [0, 8.13, 0], [-0.93, 0, 3.14]]}, {"site": "Se1", "mean": -1.16, "tensor": [[-0.47, 0, 0.12], [0, -3.06, 0], [0.56, 0, 0.03]]}, {"site": "Se2", "mean": -0.1, "tensor": [[-0.05, 0, 0.32], [0, -0.37, 0], [0.65, 0, 0.11]]}, {"site": "Se3", "mean": -0.17, "tensor": [[0.29, 0, 0.2], [0, -0.33, 0], [-0.04, 0, -0.49]]}, {"site": "Se4", "mean": -1.2, "tensor": [[-0.14, 0, 0.52], [0, -3.36, 0], [0.31, 0, -0.09]]}], "infrared_active_frequencies_cm-1": [103, 105, 127, 159, 169, 170, 177, 183, 191, 213, 220, 225, 235, 268, 324], "permittivity_that_each_adds": [0.03, 0.01, 2.58, 0.12, 0.02, 0.31, 0.01, 0.06, 1.94, 0.08, 0.02, 0.02, 0.02, 0.21, 0.01], "other_optical_frequencies_cm-1": [], "highest_polar_longitudinal_frequency_cm-1": 325}, "ground_state": {"method": "r²SCAN+rVV10", "program": "dft", "energy_above_hull_meV_per_atom": 10, "magnetic_order": "none"}, "notes_on_the_results": {"notes": ["Light that passes straight through the layers has indices of 3.867 and 4.691, which differ by 0.825. The least direct gap is only 0.49 eV in r²SCAN+rVV10, whose gaps are usually too narrow, so the electronic permittivity and the figures that grow with it may be too large. In our tests r²SCAN's ε∞ was 7% above measurement in GaAs, but 29% in Cu₂O, whose band edge has d states.", "For a field straight across the layers the static permittivity is 9.72. Of the 5.44 that the ions add to the mean permittivity, 2.58 comes from the vibration at 127 cm⁻¹ (kinetic energy 77% Se and 23% Nb) and 1.94 from that at 191 cm⁻¹ (60% Se and 40% Nb). The polar vibrations' mean frequency, weighted by what each adds and taken over inverse squares, is 151 cm⁻¹.", "The lowest optical vibration's kinetic energy is 60% Se, 25% Ir and 15% Nb, and the highest one's 52% Nb and 45% Se.", "The remaining notes are on the crystal's structure and ground state.", "The crystal lies 10 meV per atom above another structure of this formula, one built by analogy with a form of NbIrTe₄, in space group Pmn2_1.", "In r²SCAN+rVV10, a gap as narrow as this crystal's is often half the real one, or less."], "on_the_method": {"known_error": "In our tests against measurements, in r²SCAN, electronic permittivities over 5, in transition metals' compounds, were typically 16% too high (12 crystals), and static ones from 20 to 40 were 16% off (20, mostly measured at room temperature)."}}, "run_times": {"this_property": ["r²SCAN+rVV10 finite-difference Γ-point phonons with their ground state (6 atoms, 336 k-points): 2.9 min on 16 vCPUs (Intel Xeon).", "r²SCAN DFPT permittivity and Born charges with their ground state (6 atoms, 336 k-points, 2,304-point k-mesh for the density and further k-points of its own for the field's response): 6.3 min on 16 vCPUs (Intel Xeon).", "Together these used 2.5 vCPU-hours."]}}